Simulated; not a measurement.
{"formula": "BiCrTiO6", "space_group": "P4_2nm", "property": "magnetic ground state among collinear orders", "method": {"name": "r²SCAN+U (U = 1 eV on Cr and 1.4 eV on Ti)", "program": "dft", "known_error": "On oxides and halides with a U in our tests, it told rightly whether a magnet has a net moment or is an antiferromagnet in 158 of 184, missed measured ordered moments by 0.3 μB on average, and gave an order to 10 of 11 that really have none. Its competing phases and elements may have used one too. Put on one zero, their energies agreed within 0.13 meV per atom in nine of ten, but about one magnetic run in fifty ended in another state."}, "notes": ["The moments are spins alone, and a site's is that within a sphere whose radius is about 0.4 of its atom's shortest bond.", "The values with spin–orbit coupling rest on a further run, with no atom moved and the spins started along c. All the others leave it out.", "In our tests on oxides, the gap in r²SCAN with a U missed measured ones by 0.5 eV on average, and was about as often too wide as too narrow."], "caution": "Some of these results are doubtful; see the notes after them.", "values": {"magnetic_order": "antiferromagnetic", "kind_of_order_is_decided_in_this_method": true, "net_moment_μB_per_formula_unit": 0.0, "site_moments_μB": {"Cr": [2.39, -2.39]}, "with_spin_orbit": {"sizes_of_spin_moments_μB": {"Cr": 2.38}}, "without_it_on_the_same_k_points": {"sizes_of_spin_moments_μB": {"Cr": 2.39}}, "list_of_orders": [{"order": "the ground state's order (spins opposed in none of the Cr–Cr pairs at 4.69 Å and all at 5.71 Å)", "energy_meV_per_magnetic_atom": -11.7}, {"order": "spins opposed in all of the Cr–Cr pairs at 4.69 Å and half at 5.71 Å", "energy_meV_per_magnetic_atom": -11.6}, {"order": "spins opposed in half of the Cr–Cr pairs at 4.69 Å and half at 5.71 Å", "energy_meV_per_magnetic_atom": -9.2}, {"order": "spins opposed in none of the Cr–Cr pairs at 4.69 Å and half at 5.71 Å", "energy_meV_per_magnetic_atom": -6.0}, {"order": "parallel spins", "energy_meV_per_magnetic_atom": 0}]}, "structure": {"cell": {"a": 4.688, "c": 9.299}, "sites": [["Bi", "2a", 0, 0, 0], ["Cr", "2a", 0, 0, 0.3331], ["Ti", "2a", 0, 0, 0.6646], ["O", "4c", 0.1829, 0.1829, 0.5024], ["O", "4c", 0.1995, 0.1995, 0.8241], ["O", "4c", 0.2002, 0.2002, 0.1754]], "relaxed_in": "r²SCAN+U (U = 1 eV on Cr and 1.4 eV on Ti)", "starting_structure": "a calculated one from the Alexandria database"}, "ground_state": {"method": "r²SCAN+U", "program": "dft", "energy_above_hull_meV_per_atom": 96}, "notes_on_the_results": {"notes": ["By their coarse meshes of k-points, the list's energies can be several meV off.", "Spins are parallel out to 4.69 Å, and opposed in all of the Cr–Cr pairs at 5.71 Å and in none at 6.63 Å. The spins form alternating (001) layers, 4.6 Å apart.", "This is the lowest state found from eight collinear starts. The list's distances and energies, per Cr, are from rougher runs with fewer k-points, on the structure relaxed from parallel spins. With the two compared states relaxed and with the full k-points, this state lies 12.0 meV per Cr below parallel spins. The list leaves out the state without moments, which lies at +2446."]}}